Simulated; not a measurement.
{"material": "amorphous SiO₂/largely crystalline HfO₂ with an oxide layer of 75% Nb and 25% Mg", "family": "dipole layers between amorphous silica and largely crystalline hafnia", "design": {"dopant": "Mg", "codopant": "Nb", "share": 75}, "added_cations_1e14_per_cm2": {"Mg": 1.81, "Nb": 5.44}, "method": "Learned potentials made this structure. NEP89 quenched the two films, and PET-MAD relaxed them, and then, with every mass set to 25 u, melted the middle of the stack at 5000 K, held it at 3200 K for 4.5 ps, cooled it to 1400 K in 9 ps and then to 100 K, and relaxed it. r²SCAN at 500 eV (PAW, Γ point, dipole correction) then relaxed it for up to 12 steps, towards 0.12 eV/Å. Atoms tagged 0 stayed where the potentials put them, and those tagged 2 moved as one body. The undoped stacks' and crystalline oxides' values were calculated beforehand in the DFT code, with the same PAW files. A threshold shift is the vacuum step of a blank, which is the same stack with a layer of HfO₂, less this stack's.", "check_against_measurements": "This method missed its check: for six elements, differences between mean shifts were 0.32 V off, where 0.25 was allowed and predicting no change gives 0.44. That supports a large change's direction, and not its size. The other quantities are unchecked. No measured shift was compared for Nb.", "limits": "There is no silicon channel, gate metal or fixed charge, and the layer was put at the interface by hand. The potentials have no explicit long-range electrostatics. PET-MAD's energies favour large dipoles more than r²SCAN's do, so it probably exaggerates differences between layers. The slab's free faces can set its gap. The melt's height is fixed by an assumed volume for each oxide, which the added thickness mostly repeats.", "note": "This is one small glass. Its step scatters from glass to glass by 0.6 to 1.2 V, depending on the layer, so only the mean of many is a prediction. A state's shares are as the DFT code divides it among the atoms, and another division would give other shares.", "zero_of_the_shifts": "The blank only adds HfO₂ to HfO₂, which should shift nothing, yet its vacuum step lies 0.26 ± 0.05 V from that of the stack with no layer, for an unknown cause. So the zero of these shifts is unsure by about that much, and those from the blank were mostly more negative than the measured ones. This layer's mean shift is negative from the blank and positive from the stack with no layer, so the calculation doesn't show which way it moves a threshold.", "threshold_shift_of_all_cells_V": {"mean": -0.23, "standard_error": 0.07, "cells": 128, "mean_from_the_stack_with_no_layer": 0.035}, "r2SCAN": {"vacuum_step_hafnia_less_silica_eV": -1.034, "slab_gap_eV": 3.538, "highest_filled_state_shares": {"Si": 0.0, "O": 0.95, "Hf": 0.03, "Nb": 0.01, "Mg": 0.0}, "lowest_empty_state_shares": {"Si": 0.01, "O": 0.33, "Hf": 0.01, "Nb": 0.64, "Mg": 0.0}, "threshold_shift_V": -0.941, "largest_force_left_eV_per_angstrom": 0.079, "dopants": {"Mg": {"effective_coordination_number": 4.41, "oxygen_bond_angstrom": 1.986, "share_of_its_oxygens_on_Si": 0.5, "share_of_its_oxygens_on_Hf": 0.4}, "Nb": {"effective_coordination_number": 4.76, "oxygen_bond_angstrom": 1.927, "share_of_its_oxygens_on_Si": 0.44, "share_of_its_oxygens_on_Hf": 0.44}}, "Si_O_Si_bridges": 40, "oxygens_on_one_Si": 17, "O_O_bonds": 0}, "structure_from_the_learned_potentials": {"cell_angstrom": [10.5, 10.5, 30.0], "elements": "Si Si O O O Si O Si Si O O Si O O Si O O O O O O Si O O Si Si Si Si O O O Si O O O O Si O Si O O O O O Si O O O Si O O Si O Si O O Si O O O Si O Si O O O O O Si O Si O O O O Hf O Hf O Hf O O Hf O Hf Hf O O Hf O O O Hf O Hf O Hf O O O Hf O Hf O Hf Hf O Hf O O O O O O O O O O O O Hf O O O O Hf Hf O O Hf O O O Hf Hf Hf O Hf O O Hf O O O O Nb O Nb O O O O Nb O O Nb O O Nb Mg O O O O O O Mg Nb O", "tags": "0110110001000111101101101011110110011101111111001001001110100000110001002121111122221222211212122111112211122121112121212212121212222122211122111111111111111111111111111", "positions_angstrom": [[5.265, 9.789, 6.517], [7.497, 5.808, 9.53], [0.423, 6.652, 12.543], [4.364, 3.748, 6.922], [8.554, 5.328, 10.644], [9.486, 8.148, 17.335], [2.082, 4.79, 7.573], [4.171, 7.804, 8.531], [0.012, 1.104, 7.244], [1.068, 9.741, 11.958], [4.382, 6.175, 8.25], [0.307, 8.926, 6.253], [2.952, 1.602, 7.727], [10.245, 1.561, 16.76], [1.069, 5.143, 12.457], [3.506, 10.016, 12.817], [4.216, 4.95, 15.767], [5.263, 8.869, 7.895], [8.879, 2.66, 10.39], [8.805, 2.409, 14.882], [6.665, 4.502, 9.043], [5.314, 7.316, 11.157], [1.788, 2.928, 9.456], [0.81, 10.486, 6.356], [8.873, 1.201, 15.982], [8.231, 9.89, 6.49], [3.845, 4.819, 11.806], [4.937, 3.464, 15.655], [4.454, 7.656, 14.756], [7.936, 0.773, 12.124], [0.596, 0.721, 8.742], [7.823, 2.236, 11.592], [8.049, 3.404, 12.692], [3.448, 6.298, 5.881], [4.139, 8.991, 5.591], [5.786, 8.459, 12.229], [2.34, 0.315, 11.955], [6.338, 2.657, 11.105], [2.056, 1.378, 9.06], [3.732, 3.729, 12.958], [9.533, 8.186, 10.064], [0.141, 5.814, 15.686], [6.553, 6.918, 10.227], [2.554, 10.107, 16.278], [9.605, 4.106, 10.435], [2.182, 1.712, 12.73], [1.498, 8.148, 5.462], [10.365, 4.466, 9.049], [7.792, 3.597, 14.245], [6.758, 9.815, 5.831], [2.825, 8.132, 7.672], [5.717, 3.486, 9.905], [8.307, 6.558, 8.342], [2.994, 7.885, 6.065], [4.178, 7.94, 10.151], [2.67, 0.588, 10.36], [2.585, 2.856, 13.883], [8.932, 0.849, 6.881], [2.375, 5.436, 11.561], [9.318, 9.075, 5.563], [3.603, 5.219, 7.142], [0.397, 2.699, 7.134], [4.455, 2.186, 7.529], [5.073, 0.924, 6.692], [4.399, 4.251, 10.406], [0.09, 4.147, 11.691], [5.297, 2.321, 8.928], [10.45, 8.149, 7.671], [1.056, 3.74, 8.242], [4.803, 6.116, 12.104], [9.045, 8.014, 8.5], [8.076, 9.159, 7.923], [2.101, 5.773, 24.479], [6.413, 5.976, 16.591], [9.097, 5.773, 24.475], [5.797, 3.384, 19.021], [5.452, 3.037, 17.122], [4.012, 5.757, 20.372], [3.846, 9.546, 18.952], [7.234, 0.59, 20.327], [9.09, 2.963, 24.535], [2.096, 0.522, 24.485], [0.348, 1.814, 24.113], [0.352, 0.561, 22.529], [9.089, 3.719, 19.035], [9.104, 9.652, 23.015], [9.102, 0.524, 24.486], [0.347, 3.287, 22.726], [3.849, 7.062, 24.111], [8.612, 4.869, 14.703], [9.093, 7.335, 20.814], [5.598, 8.212, 24.538], [7.44, 6.23, 20.464], [5.594, 0.522, 24.471], [1.033, 6.075, 17.362], [7.357, 0.555, 22.528], [2.1, 4.4, 23.007], [9.088, 4.757, 20.865], [8.895, 9.521, 17.944], [2.045, 9.843, 20.941], [3.744, 0.494, 20.419], [5.599, 9.796, 20.888], [9.094, 4.398, 23.009], [7.335, 5.809, 22.529], [0.203, 6.322, 20.509], [2.219, 8.794, 17.961], [0.055, 2.373, 19.498], [5.592, 4.402, 23.011], [2.101, 2.964, 24.535], [4.551, 6.804, 18.573], [2.099, 8.215, 24.537], [2.743, 7.081, 16.879], [8.279, 7.915, 16.225], [5.307, 1.761, 20.13], [7.353, 8.533, 22.726], [1.579, 7.325, 19.334], [5.594, 5.77, 24.489], [7.21, 7.622, 18.981], [3.837, 0.553, 22.523], [2.291, 1.884, 20.49], [5.6, 9.644, 23.008], [5.592, 2.963, 24.535], [7.281, 4.824, 18.977], [3.85, 8.529, 22.718], [6.257, 9.898, 14.655], [3.844, 1.813, 24.105], [10.494, 3.835, 15.589], [3.846, 3.277, 22.71], [9.578, 6.703, 18.096], [7.348, 7.062, 24.113], [0.352, 8.533, 22.716], [0.353, 5.81, 22.524], [7.342, 3.283, 22.716], [0.497, 0.578, 20.318], [0.352, 7.066, 24.107], [2.101, 9.65, 23.009], [3.853, 5.806, 22.527], [1.951, 3.439, 19.177], [9.127, 4.026, 17.11], [2.168, 4.853, 20.87], [7.344, 1.816, 24.107], [9.104, 8.212, 24.538], [5.582, 4.601, 20.87], [2.791, 1.948, 17.921], [7.482, 1.066, 16.809], [7.283, 9.612, 16.802], [6.252, 3.462, 14.678], [4.768, 6.618, 16.513], [5.633, 8.573, 17.019], [7.678, 2.308, 19.449], [5.52, 7.204, 20.795], [8.975, 8.601, 12.827], [1.709, 1.154, 16.713], [1.114, 10.459, 18.457], [1.432, 4.257, 13.811], [5.592, 8.428, 19.226], [8.836, 10.258, 15.277], [1.45, 4.042, 17.09], [10.326, 8.287, 11.787], [7.995, 10.094, 13.551], [6.599, 10.12, 18.662], [0.517, 8.277, 16.882], [0.427, 4.895, 19.083], [1.397, 2.23, 15.038], [3.855, 4.238, 19.019], [9.102, 10.389, 20.748], [8.372, 5.842, 16.391], [4.882, 9.089, 13.751], [3.776, 2.482, 15.04]]}, "structure_after_r2SCAN": {"cell_angstrom": [10.5, 10.5, 30.0], "elements": "Si Si O O O Si O Si Si O O Si O O Si O O O O O O Si O O Si Si Si Si O O O Si O O O O Si O Si O O O O O Si O O O Si O O Si O Si O O Si O O O Si O Si O O O O O Si O Si O O O O Hf O Hf O Hf O O Hf O Hf Hf O O Hf O O O Hf O Hf O Hf O O O Hf O Hf O Hf Hf O Hf O O O O O O O O O O O O Hf O O O O Hf Hf O O Hf O O O Hf Hf Hf O Hf O O Hf O O O O Nb O Nb O O O O Nb O O Nb O O Nb Mg O O O O O O Mg Nb O", "tags": "0110110001000111101101101011110110011101111111001001001110100000110001002121111122221222211212122111112211122121112121212212121212222122211122111111111111111111111111111", "positions_angstrom": [[5.265, 9.789, 6.517], [7.471, 5.832, 9.522], [0.514, 6.907, 12.452], [4.364, 3.748, 6.922], [8.544, 5.408, 10.638], [9.438, 8.73, 17.349], [2.082, 4.79, 7.573], [4.171, 7.804, 8.531], [0.012, 1.104, 7.244], [1.084, 9.97, 12.018], [4.382, 6.175, 8.25], [0.307, 8.926, 6.253], [2.952, 1.602, 7.727], [10.183, 2.195, 16.863], [1.124, 5.393, 12.391], [3.6, 10.314, 12.803], [4.159, 5.487, 15.852], [5.263, 8.869, 7.895], [8.919, 2.772, 10.53], [8.793, 2.964, 14.932], [6.665, 4.502, 9.043], [5.328, 7.408, 11.145], [1.783, 2.931, 9.446], [0.81, 10.486, 6.356], [8.878, 1.748, 16.016], [8.231, 9.89, 6.49], [3.861, 4.931, 11.753], [4.874, 3.996, 15.747], [4.458, 8.105, 14.761], [8.01, 0.996, 12.301], [0.596, 0.721, 8.742], [7.82, 2.422, 11.71], [7.874, 3.69, 12.724], [3.448, 6.298, 5.881], [4.139, 8.991, 5.591], [5.808, 8.581, 12.173], [2.352, 0.552, 12.023], [6.342, 2.668, 11.101], [2.056, 1.378, 9.06], [3.72, 3.889, 12.939], [9.523, 8.278, 10.061], [0.114, 6.339, 15.64], [6.53, 6.969, 10.18], [2.513, 10.724, 16.378], [9.627, 4.216, 10.465], [2.148, 1.928, 12.836], [1.498, 8.148, 5.462], [10.365, 4.466, 9.049], [7.716, 4.075, 14.258], [6.758, 9.815, 5.831], [2.825, 8.132, 7.672], [5.715, 3.492, 9.903], [8.307, 6.558, 8.342], [2.994, 7.885, 6.065], [4.159, 7.98, 10.142], [2.687, 0.717, 10.413], [2.546, 3.168, 13.935], [8.932, 0.849, 6.881], [2.413, 5.578, 11.443], [9.318, 9.075, 5.563], [3.603, 5.219, 7.142], [0.397, 2.699, 7.134], [4.455, 2.186, 7.529], [5.073, 0.924, 6.692], [4.409, 4.285, 10.388], [0.116, 4.363, 11.712], [5.297, 2.321, 8.928], [10.45, 8.149, 7.671], [1.056, 3.74, 8.242], [4.84, 6.197, 12.087], [9.045, 8.014, 8.5], [8.076, 9.159, 7.923], [2.048, 6.513, 24.515], [6.376, 6.595, 16.595], [9.044, 6.513, 24.511], [5.75, 4.069, 19.094], [5.397, 3.612, 17.222], [3.937, 6.465, 20.407], [3.791, 10.201, 18.999], [7.175, 1.279, 20.352], [9.037, 3.703, 24.571], [2.043, 1.262, 24.521], [0.295, 2.554, 24.149], [0.299, 1.301, 22.565], [9.045, 4.392, 19.033], [9.05, 10.392, 23.051], [9.049, 1.264, 24.522], [0.294, 4.027, 22.762], [3.796, 7.802, 24.147], [8.533, 5.386, 14.61], [9.058, 8.0, 20.806], [5.546, 8.952, 24.574], [7.4, 6.914, 20.484], [5.541, 1.262, 24.507], [0.976, 6.657, 17.322], [7.304, 1.295, 22.565], [2.047, 5.14, 23.044], [9.053, 5.438, 20.877], [8.833, 10.08, 17.986], [2.006, 10.546, 20.981], [3.683, 1.197, 20.436], [5.538, 10.5, 20.919], [9.041, 5.138, 23.045], [7.282, 6.549, 22.565], [0.167, 6.965, 20.524], [2.18, 9.392, 18.01], [-0.001, 3.034, 19.532], [5.539, 5.142, 23.048], [2.048, 3.705, 24.572], [4.496, 7.466, 18.614], [2.046, 8.955, 24.573], [2.694, 7.665, 16.901], [8.251, 8.496, 16.221], [5.274, 2.456, 20.209], [7.3, 9.273, 22.762], [1.571, 7.959, 19.396], [5.541, 6.51, 24.526], [7.143, 8.278, 18.993], [3.784, 1.293, 22.56], [2.215, 2.578, 20.589], [5.547, 10.384, 23.044], [5.538, 3.703, 24.572], [7.239, 5.489, 19.009], [3.797, 9.269, 22.754], [6.379, 10.196, 14.623], [3.791, 2.553, 24.141], [10.465, 4.346, 15.608], [3.793, 4.017, 22.746], [9.534, 7.279, 18.091], [7.295, 7.802, 24.149], [0.299, 9.273, 22.752], [0.3, 6.55, 22.56], [7.288, 4.023, 22.752], [0.436, 1.257, 20.361], [0.299, 7.806, 24.143], [2.048, 10.391, 23.046], [3.8, 6.546, 22.563], [1.913, 4.085, 19.239], [9.082, 4.662, 17.099], [2.1, 5.544, 20.915], [7.292, 2.556, 24.143], [9.051, 8.952, 24.574], [5.53, 5.324, 20.902], [2.777, 2.527, 18.081], [7.413, 1.602, 16.719], [7.225, 10.174, 16.839], [6.189, 3.978, 14.767], [4.71, 7.18, 16.565], [5.559, 9.201, 17.044], [7.635, 2.962, 19.42], [5.454, 7.915, 20.841], [9.029, 8.807, 12.858], [1.68, 1.756, 16.838], [1.051, 11.06, 18.514], [1.481, 4.631, 13.805], [5.533, 9.109, 19.278], [8.971, 10.795, 15.363], [1.397, 4.576, 17.099], [10.345, 8.524, 11.763], [8.192, 10.321, 13.703], [6.562, 10.767, 18.695], [0.482, 8.856, 16.922], [0.406, 5.532, 19.08], [1.323, 2.665, 15.078], [3.796, 4.928, 19.068], [9.042, 11.089, 20.794], [8.33, 6.414, 16.293], [5.02, 9.409, 13.666], [3.702, 2.985, 15.182]]}, "run_times": ["melt and quench of 2 cells with the learned potential PET-MAD, 64 runs (169 atoms): 3,470 to 7,090 s each on 4 vCPUs (AMD EPYC, Intel Xeon).", "r²SCAN relaxation, 128 runs (169 atoms): 114 to 1,054 s each on 16 vCPUs (AMD EPYC, Intel Xeon).", "HSE06 single point, 4 runs (169 atoms): 475 to 845 s each on 16 vCPUs (AMD EPYC, Intel Xeon)."]}